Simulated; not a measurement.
{"formula": "Ca4Cu2Au5", "space_group": "P2/m", "property": "orbital make-up of the electronic states", "method": {"name": "r²SCAN, with Löwdin's projections of the states", "program": "our DFT code", "known_error": "In our tests on 61 crystals, our DFT code and VASP agreed within 0.05 eV on a centre and 1 point on a share nine times in ten, but another choice of orbitals often changes a share by 10 to 60% of itself, and typically moves a centre by 0.1 eV, or by 0.3 for an early metal's d and 0.7 for a metal's p."}, "notes": ["Our DFT code projects the states on free atoms' orbitals, made orthogonal by Löwdin's method, and our own script averages over energy, so counts and shares are approximate.", "A shell's centre is the mean energy of the middle 80% of its filled states, over all its element's atoms, and its marks are the means around their 10% and 90% points. Its count includes its share of the bonds, so a formally empty shell has one too.", "Energies are from the Fermi level, and states are counted down to −12 eV. A shell may have gaps between its marks, so its centre is a mean and needn't be a level. Weight in a distant band can pull a mark far out, and the centre too.", "Densities of states are of both spins, and are converged to about 5%, except beside narrow peaks and in dips. Those at the Fermi level are averaged over about 0.1 eV, so beside a steep edge they take in its tail.", "The empty d shell of Ca is projected on for the shares, and not for the counts.", "The d shell of Ca is wide enough to take in part of the neighbours' states, so its weight at the Fermi level can be too high.", "These states are calculated without spin–orbit coupling, which would split Au 5d."], "caution": "Some of these results are doubtful; see the notes after them.", "values": {"filled_shells": {"Cu 3d": {"electrons_per_atom": 9.9, "centre_eV": -2.91, "lower_mark_eV": -4.1, "upper_mark_eV": -2.2}, "Au 5d": {"electrons_per_atom": 9.8, "centre_eV": -4.8, "lower_mark_eV": -5.7, "upper_mark_eV": -3.5}}, "states_at_the_fermi_level_per_eV_per_atom": 0.32, "mean_states_per_eV_per_atom_in_ranges_from_the_fermi_level": {"−1.5 to 0 eV": 0.27, "−0.3 to 0 eV": 0.27, "0 to 0.3 eV": 0.42, "0 to 1.5 eV": 0.51}, "shares_at_the_fermi_level_percent": {"Ca 3d": 33, "Au 5d": 6, "Cu 3d": 4, "the rest": 58}, "states_at_the_fermi_level_per_eV_per_atom_of_its_element": {"Ca 3d": 0.28, "Cu 3d": 0.069, "Au 5d": 0.041}}, "structure": {"cell": {"a": 7.206, "b": 4.004, "c": 8.363, "beta": 90.58}, "sites": [["Ca", "2m", 0.2441, 0, 0.6098], ["Ca", "2m", 0.2812, 0, 0.1309], ["Cu", "2n", 0.425, 0.5, 0.3753], ["Au", "1b", 0, 0.5, 0], ["Au", "2n", 0.072, 0.5, 0.3418], ["Au", "2n", 0.366, 0.5, 0.8671]], "relaxed_in": "r²SCAN", "starting_structure": "a calculated one from the Alexandria database"}, "ground_state": {"method": "r²SCAN", "program": "our DFT code", "energy_above_hull_meV_per_atom": 70, "magnetic_order": "none"}, "notes_on_the_results": {"notes": ["Within 1.5 eV of the Fermi level the density of states, per eV and atom and averaged over about 0.1 eV, is highest (0.65) at the upper end of that range. Within 1.5 eV of the Fermi level it is lowest (0.26) at −1.05 eV.", "The rest of the states lies in shells that aren't named, such as most elements' outer s, or in no orbital, as between the atoms. At the Fermi level it is so large that the named shells are a poor description. Most metals' empty p shells aren't projected on, so their neighbours' counts and shares take in part of that weight."]}, "run_times": {"this_property": ["Our DFT code, r²SCAN single point with density of states, 2 runs (11 atoms, 225 k-points, 1,152-point k-mesh for the density of states): 28 s to 1.9 min each on 16 vCPUs.", "Of these, the runs added for the analysis of the shells (methods run: r²SCAN) used 7.5 vCPU-minutes.", "Of these, the runs added for the analysis of the Fermi level (methods run: r²SCAN) used 31 vCPU-minutes.", "A calculation may also rest on runs that weren't added for it."]}}